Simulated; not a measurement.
{"formula": "AcGaSe3", "space_group": "C2/m", "property": "relaxed structure and formation energy", "method": {"name": "r²SCAN+rVV10", "program": "dft", "known_error": "On compounds with a large volume per atom in our tests, it missed measured formation enthalpies by 0.06 eV per atom and volumes by 1.7% on average."}, "notes": ["The values with spin–orbit coupling rest on a further run, with no atom moved. All the others leave it out.", "The hull is built from a list of measured and predicted phases of these elements, in the same method. Most of those were relaxed by a learned potential and then loosely by DFT, which in a few left the potential's cell as it was.", "A label such as Se1 counts that element's sites, in the structure's order.", "The formation energy is relative to α-Ga, fcc Ac and trigonal Se.", "Our list of phases has no other structure of this formula, so none was compared.", "Actinium has no stable isotope, so this crystal is radioactive.", "The gap in r²SCAN+rVV10 is typically 20 to 30% too narrow, by our tests.", "With spin–orbit coupling a gap in r²SCAN+rVV10 is usually too narrow, so it needn't be nearer the real one than the gap without."], "structure": {"cell": {"a": 12.687, "b": 9.382, "c": 4.67, "beta": 90.74}, "sites": [["Ga", "4g", 0, 0.1796, 0], ["Ac", "4i", 0.275, 0, 0.2432], ["Se", "4i", 0.1021, 0, 0.7467], ["Se", "8j", 0.1361, 0.2999, 0.253]], "relaxed_in": "r²SCAN+rVV10", "before_relaxation": {"source": "a calculated one from the Alexandria database", "space_group": "C2/m", "cell": {"a": 12.986, "b": 9.418, "c": 4.707, "beta": 91.33}, "sites": [["Ga", "4g", 0, 0.1817, 0], ["Ac", "4i", 0.271, 0, 0.2436], ["Se", "4i", 0.1009, 0, 0.7464], ["Se", "8j", 0.1389, 0.3006, 0.2494]]}}, "values": {"formation_energy_eV_per_atom": -1.509, "energy_above_hull_meV_per_atom": 30, "cohesive_energy_eV_per_atom": 4.5, "band_gap_eV": 1.83, "gap_is_direct": false, "least_direct_gap_eV": 1.9, "density_g_per_cm3": 6.38, "volume_Å3_per_atom": 27.79, "magnetic_order": "none", "formation_energy_with_spin_orbit_eV_per_atom": -1.504, "band_gap_with_spin_orbit_eV": 1.72, "least_direct_gap_with_spin_orbit_eV": 1.72, "dimensions_of_bonding": 3, "is_polar": false, "nearest_neighbours_Å": {"Ga–Se": 2.37, "Ac–Se": 3.17}, "neighbours": {"Ga": "4 Se (2 at 2.37 and 2 at 2.44 Å) [GaSe₄, with angles of 93, 101, 118 and 123°]", "Ac": "8 Se at 3.17 to 3.32 Å", "Se1": "2 Ga at 2.44 Å (87° apart) and 2 Ac at 3.17 and 3.24 Å", "Se2": "1 Ga at 2.37 Å and 3 Ac (2 at 3.20 and 1 at 3.32 Å)"}, "shortest_distances_of_other_pairs_Å": {"Ga–Ga": 3.37}, "lowest_mixture_of_other_formulas": [{"formula": "Ac2Se3", "space_group": "Pnma", "share_of_atoms": 0.5, "formation_energy_eV_per_atom": -2.384, "structure_is_by_analogy": true}, {"formula": "Ga2Se3", "space_group": "Cc", "share_of_atoms": 0.5, "formation_energy_eV_per_atom": -0.694, "structure_is_from": "the Materials Project"}], "energy_above_that_mixture_meV_per_atom": 30}, "notes_on_the_results": {"notes": ["DFT reaches this structure both by itself and after a learned potential has taken the relaxation's first steps. No distortion of lower symmetry was looked for, except any that an order of spins or orbitals brings, so the crystal may be unstable against one.", "Through its 4 Se, Ga shares edges with 1 Ga and 2 Ac, and corners with 6 Ac. Through its 8 Se, Ac shares faces with 2 Ac, edges with 2 Ga and 4 Ac, and corners with 6 Ga.", "No moments survive from a start with parallel spins.", "The band gap is indirect, from the zone-boundary point k = (1, 0, 0) to Γ. The least direct gap lies at Γ. Here k is in the reciprocal axes of the conventional cell."]}, "run_times": {"relaxation_and_ground_state": ["The learned potential PET-MAD, first guess at the structure, which DFT may not use (10 atoms): 19 s on 4 vCPUs (AMD EPYC).", "r²SCAN+rVV10 single point, 4 runs (10 atoms): from 14 s (30 k-points) to 29 s (32 k-points, spin-polarised) on 4 vCPUs (AMD EPYC), summing to 93 s.", "r²SCAN+rVV10 relaxation, 2 runs (10 atoms): 34 s (30 k-points, 5 steps) and 81 s (32 k-points, 9 steps) on 16 vCPUs (Intel Xeon).", "r²SCAN+rVV10 single point with band energies (10 atoms, 32 k-points, bands at 90 k-points): 12 s on 16 vCPUs (AMD EPYC).", "r²SCAN+rVV10 single point with band energies (10 atoms, 32 k-points, bands at 43 k-points): 20 s on 4 vCPUs (AMD EPYC).", "r²SCAN+rVV10+SOC single point with band energies, 2 runs (10 atoms, 30 k-points): 64 s (bands at 9 k-points) and 7.7 min (with a search for the band edges over many further k-points) on 16 vCPUs (Intel Xeon).", "Together these used 3.1 vCPU-hours."]}}